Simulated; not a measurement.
{"film": "amorphous In–Ga–Zn oxide (In:Ga:Zn = 2:1:1)", "defect": "an oxygen vacancy", "method": "Plane-wave PAW DFT in VASP 6.6.1, with the potentials In_d, Ga_d_GW, Zn, O and H, at 450 eV, in a periodic amorphous cell of about 72 metal atoms, made self-consistent at the one k-point (¼, ¼, ¼). Each run begins with a rough one in PBEsol, which in a charged cell gives a BRMIX warning, as it starts from neutral atoms. Every run is a single point at a structure that r²SCAN relaxed in our DFT code, in a cell that a learned potential had quenched. A defect's structure is a minimum from a search about one site. It needn't be the lowest there, nor its charge the stable one. The cell has one defect for about 100 O, and a uniform background cancels any charge. Its O are matched to the perfect film's by the least movement, which also names any vacant site, and a distance from the defect is from the nearest of that site and its H. r²SCAN and LAK are meta-GGAs, and HSE06 is a screened hybrid. A quadrupole coupling, as NMR sees it, is C_Q = eQV_zz/h, where V_zz is the largest principal value in size of the electric field gradient at the nucleus, with the atoms at rest and no spin. η is that tensor's asymmetry, from 0 to 1, and near 1 the sign of C_Q means little. Q is 2.85783 for ²H, −25.58 for ¹⁷O, 772 for ¹¹⁵In, 107 for ⁷¹Ga and 122 for ⁶⁷Zn, in mb (Pyykkö, Mol. Phys. 116, 1328, 2018), the last good to 8%. The cores are frozen, so their polarisation is left out. The atoms described are any H, any hydroxyl's O, the nearest metal to any H on metal and, where electrons are trapped, the nearby metal or pair of metals whose spheres gain most s electrons in r²SCAN. Beside an H, those must also match the metals that hold the electrons in our DFT code. If that leaves no O or no metal, the most changed one is added, which is that within 4 Å whose 1s level the defect moves most, up or down. In, Ga and Zn count as bonded to O within 2.65, 2.35 and 2.5 Å, and to H within 2.45, 2.2 and 2.25, and H to O within 1.3.", "film's_making": "The film is modelled by 8 cubic, periodic and stoichiometric cells of 171 atoms, with no surface and no hydrogen of their own. A learned potential cooled each from a melt, at 10 K/ps from 1,900 to 700 K, at no pressure. r²SCAN relaxed the cells to zero pressure, though a cube keeps a shear stress of about 1 GPa, and aged them: it put a vacancy (neutral, and +2) or a proton at each O, or a hydride beside each metal atom, relaxed, undid that and relaxed again, and kept any form that was over 0.04 eV lower with no O–O or metal–metal bond. A wider search can still find lower ones. A sputtered or ALD film isn't made so, and its structure may differ.", "known_errors": "Against PySCF's r²SCAN with all electrons in 11 small molecules, the gradients at In, Ga and Zn were on average 10 to 12% too small with the usual potentials, and 2 to 4% with semicore ones, which free the next s and p shells. With either they were about 4% too small at O, and 3% too large at H. In four cells of amorphous InGaZnO₄, semicore potentials raised In's by 10%, Ga's by 9% and Zn's by 4%. No value here is corrected for that. In five defects' cells with the usual potentials, a cutoff of 600 eV or four k-points moved an element's in r²SCAN by under 1% on average. No larger cell was tried, and no second code has repeated a film.", "lab_check": "Against seven measured couplings of Zn, Ga and O in crystalline oxides and hydroxides, r²SCAN's median miss was 20%, which misses our bar of 15%, LAK's 20% and HSE06's 18%. r²SCAN's were 20 to 26% too small at three Ga, 43% at the one Zn, and up to 17% too large at three O. With semicore potentials, which we tried afterwards, its median miss was 18%. We found none at In or H, or in a film.", "series": "Quadrupole couplings: oxygen vacancies in amorphous In–Ga–Zn oxide (In:Ga:Zn = 2:1:1)", "cell": {"name": "cell 8, site 126", "atoms_with_no_defect": "In36 Ga18 Zn18 O99", "side_Å": 12.94, "film's_density_g/cm³": 6.1}, "charge": "0", "metals_about_the_vacant_site_in_the_perfect_film": "InGa2", "atoms_within_4_Å_of_the_defect_or_described_below,_by_their_numbers_in_this_cell,_xyz_in_Å": "the vacant site: 0.00 0.00 0.00; Ga 39: 0.43 0.03 1.03; Ga 42: 0.71 0.98 -1.19; O 152: -1.03 -0.54 2.02; O 112: 1.25 -1.69 1.10; In 35: -2.52 -0.47 0.58; O 134: 0.65 1.61 2.05; O 73: -0.42 0.73 -2.63; O 148: 2.11 -0.25 -1.91; In 7: 2.23 -1.91 -0.64; O 139: -1.19 2.77 -0.50; O 82: 1.54 2.60 -0.86; O 88: -1.70 -2.64 0.28; Zn 59: -0.10 -3.09 1.26; Zn 60: -1.48 1.08 2.98; O 118: 0.75 -2.78 -1.99; O 79: -3.40 0.12 -1.17; In 0: 0.45 3.46 0.90; Zn 69: -2.33 1.88 -2.02; In 22: 0.71 -1.16 -3.43; O 83: -3.09 1.41 1.73; In 15: -1.40 -3.22 -1.73", "nuclei": [{"nucleus": "¹⁷O of atom 152", "is": "the most changed O within 4 Å", "neighbours_(and_how_many_O_each_metal_has)": "Ga at 1.85 Å (3 O), Zn at 1.93 Å (5 O), In at 2.07 Å (5 O)", "from_the_defect_Å": 2.33, "in_the_perfect_film": "Ga at 1.85 Å (5 O), Zn at 1.90 Å (4 O), In at 2.21 Å (6 O)", "moved_from_there_Å": 0.43, "in_the_perfect_film_in_r²SCAN": {"C_Q_MHz": 2.33, "η": 0.45}, "C_Q_MHz": {"r²SCAN": -2.26, "LAK": -2.2, "HSE06": -2.33}, "η": {"r²SCAN": 0.92, "LAK": 0.86, "HSE06": 0.95}}, {"nucleus": "⁷¹Ga of atom 39", "is": "a metal with a share of the trapped electrons", "neighbours": "O at 1.85, 1.90 and 1.90 Å; nearest metal Ga at 2.43 Å", "from_the_defect_Å": 1.11, "in_the_perfect_film": "O at 1.85, 1.88, 1.95, 1.98 and 1.98 Å; nearest metal Zn at 2.88 Å", "moved_from_there_Å": 0.84, "s_electrons_gained_in_r²SCAN": 0.14, "in_the_perfect_film_in_r²SCAN": {"C_Q_MHz": 9.0, "η": 0.51}, "C_Q_MHz": {"r²SCAN": 26.7, "LAK": 27.1, "HSE06": 27.8}, "η": {"r²SCAN": 0.61, "LAK": 0.68, "HSE06": 0.64}}, {"nucleus": "⁷¹Ga of atom 42", "is": "a metal with a share of the trapped electrons", "neighbours": "O at 1.85, 1.85 and 2.00 Å; nearest metal Ga at 2.43 Å", "from_the_defect_Å": 1.7, "in_the_perfect_film": "O at 1.81, 1.82, 1.83 and 1.95 Å; nearest metal In at 3.08 Å", "moved_from_there_Å": 0.15, "s_electrons_gained_in_r²SCAN": 0.08, "in_the_perfect_film_in_r²SCAN": {"C_Q_MHz": 22.8, "η": 0.72}, "C_Q_MHz": {"r²SCAN": 25.6, "LAK": 26.7, "HSE06": 26.6}, "η": {"r²SCAN": 0.26, "LAK": 0.24, "HSE06": 0.24}}], "other_atoms_within_4_Å": {"columns": "the atom (and its neighbours), its distance from the defect in Å, C_Q in MHz in the perfect film in r²SCAN, the same here in r²SCAN, LAK and HSE06, and η here in r²SCAN", "rows": ["O 112 (InGaZn, was InGa2Zn) 2.37 -1.42 2.92 2.80 3.05 0.33", "In 35 (5 O, was 6 O) 2.62 211 -276 -275 -295 0.72", "O 134 (InGaZn2, was InGaZn) 2.68 4.04 2.93 2.83 3.03 0.43", "O 73 (In2GaZn) 2.76 -3.15 -3.35 -3.11 -3.48 0.94", "O 148 (In2GaZn) 2.86 -1.98 1.48 -1.40 1.58 0.96", "In 7 (5 O) 3.00 -221 -188 -187 -198 0.72", "O 139 (In3Zn) 3.05 -0.96 1.15 1.16 1.15 0.97", "O 82 (InGa2) 3.14 -4.62 -3.85 -3.65 -3.99 0.20", "O 88 (In2Zn2) 3.15 3.21 3.73 3.56 3.84 0.59", "Zn 59 (4 O) 3.34 -22.3 -17.9 -18.1 -18.8 0.85", "Zn 60 (5 O, was 4 O) 3.49 -30.2 -31.0 -31.3 -32.1 0.55", "O 118 (In4) 3.50 2.05 -2.00 -1.85 2.13 0.95", "O 79 (InGaZn2) 3.59 3.15 3.76 3.50 3.93 0.64", "In 0 (6 O) 3.60 -149 -168 -166 -177 0.75", "Zn 69 (6 O) 3.61 8.2 11.1 11.5 11.4 0.74", "In 22 (7 O) 3.69 -255 227 226 239 0.87", "O 83 (In3Zn) 3.82 2.32 -2.32 2.24 -2.52 0.99", "In 15 (5 O) 3.92 -82 -77 -76 -82 0.62"]}, "run_times": ["r²SCAN ground state, with core levels and field gradients, in VASP, 2 runs (170 to 171 atoms): 891 to 1,074 s each on 16 vCPUs (AMD EPYC, Intel Xeon).", "LAK ground state, with core levels and field gradients, in VASP (170 atoms): 638 s on 16 vCPUs (AMD EPYC).", "HSE06 ground state, with core levels and field gradients, in VASP (170 atoms): 3,310 s on 16 vCPUs (AMD EPYC)."]}